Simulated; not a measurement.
{"formula": "Ca2AgAl", "space_group": "P4/mmm", "property": "Bader charges", "method": {"name": "r²SCAN, with Bader's analysis of the density", "program": "our DFT code", "known_error": "In our tests on over 100 crystals, our DFT code's and VASP's mean charges of an element differed by 0.01 e in the median, and by about 0.3 e at most, in perchlorates, where our DFT code's match a calculation with all the electrons."}, "notes": ["A Bader charge is not an oxidation state: in a salt it's usually smaller, and in an alloy it also counts how the atoms share the space.", "Our own script averages the atoms' charges, and gives any maximum of the density on a bond between two like atoms of a non-metal or metalloid to those atoms.", "Electrons between the atoms, as in an electride, count as an atom's unless the density has a maximum there."], "values": {"mean_charges_e": {"Ca": 1.3, "Ag": -1.27, "Al": -1.34}, "mean_basin_volumes_Å3": {"Ca": 15.1, "Ag": 34.1, "Al": 37.2}}, "structure": {"cell": {"a": 3.581, "c": 7.916}, "sites": [["Ca", "2g", 0, 0, 0.2436], ["Ag", "1c", 0.5, 0.5, 0], ["Al", "1d", 0.5, 0.5, 0.5]], "relaxed_in": "r²SCAN", "starting_structure": "a calculated one from the Alexandria database"}, "ground_state": {"method": "r²SCAN", "program": "our DFT code", "energy_above_hull_meV_per_atom": 70, "magnetic_order": "none"}, "run_times": {"this_property": ["Our DFT code, r²SCAN single point with Bader charges (4 atoms, 1,944 k-points): 22 s on 4 vCPUs (Intel Xeon)."]}}